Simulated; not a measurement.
{"formula": "TlBa2(OH)7", "space_group": "C2/c", "property": "Seebeck coefficient against doping and temperature", "of": {"carriers": "holes"}, "method": {"name": "Boltzmann equation at a constant relaxation time, on HSE06's bands with spin–orbit coupling, as our own script fitted them to its levels and r²SCAN's", "program": "The DFT code and BoltzTraP2 26.3.1", "known_error": "In our only tests with gaps over 1 eV in r²SCAN, on three oxides and TiCoSb, whose gaps reach 2.2 eV, it fell short of all 14 measured coefficients, typically by a third. Our checks add no k-points between the lines that a note describes, so a value can occasionally be off by several times what they show, above all where many bands cross near an edge, as in a supercell."}, "notes": ["Each mass is that of one parabolic band with as many holes and the same conductivity or Seebeck coefficient.", "The values without an axis are for grains of all orientations side by side. In so low a symmetry the axes are the conductivity's principal ones, which are found anew at each doping and temperature.", "While one sign of carrier conducts, the coefficient depends on how the relaxation time changes with energy, and not on its length. The second set of values has scattering in proportion to the density of states, which in doped crystals missed measurements by more, nearly always falling short, and sometimes had the wrong sign.", "The highest power factor is sought among the dopings of 10¹⁷ to 10²¹ per cm³ that give the coefficient the carriers' own sign, and leave the Fermi level within 0.5 eV of the gap.", "Doping only moves the Fermi level in the static crystal's bands, which is crude at 10²¹ per cm³. Phonon drag and polarons are left out, and whether the crystal can be so doped or so heated isn't calculated.", "The remaining notes are on the crystal's structure and ground state.", "The gap in r²SCAN is typically 20 to 30% too narrow, by our tests."], "caution": "Some of these results are doubtful; see the notes after them.", "structure": {"cell": {"a": 11.915, "b": 6.512, "c": 10.591, "beta": 98.65}, "sites": [["Tl", "4c", 0.25, 0.25, 0], ["Ba", "8f", 0.1197, 0.1885, 0.6327], ["O", "4e", 0, 0.5099, 0.25], ["O", "8f", 0.0972, 0.051, 0.8986], ["O", "8f", 0.1678, 0.4539, 0.4575], ["O", "8f", 0.1894, 0.2081, 0.196], ["H", "4e", 0, 0.362, 0.25], ["H", "8f", 0.1073, 0.4834, 0.3855], ["H", "8f", 0.1322, 0.0603, 0.3577], ["H", "8f", 0.1385, 0.3222, 0.2023]], "relaxed_in": "r²SCAN", "starting_structure": "a calculated one from the Materials Project"}, "values": {"net_doping_per_cm3": [1e+18, 1e+19, 1e+20, 1e+21], "seebeck_coefficient_microvolt_per_K": {"300 K": [714, 516, 319, 130], "600 K": [767, 569, 370, 170], "900 K": [789, 591, 392, 190]}, "seebeck_coefficient_with_scattering_by_density_of_states_microvolt_per_K": {"300 K": [648, 450, 255, 83], "600 K": [736, 537, 340, 147], "900 K": [773, 574, 376, 178]}, "seebeck_coefficient_by_axis_microvolt_per_K": {"best conducting": {"300 K": [716, 518, 321, 130], "600 K": [767, 569, 370, 169], "900 K": [788, 589, 391, 188]}, "second": {"300 K": [710, 512, 315, 123], "600 K": [756, 557, 358, 155], "900 K": [776, 577, 378, 175]}, "third": {"300 K": [715, 517, 321, 149], "600 K": [794, 596, 398, 203], "900 K": [821, 622, 424, 224]}}, "conductivity_over_relaxation_time_1e18_per_ohm_m_s": {"300 K": [0.0045, 0.045, 0.44, 3.6], "600 K": [0.0026, 0.026, 0.25, 2.2], "900 K": [0.0018, 0.018, 0.18, 1.6]}, "conductivity_over_relaxation_time_by_axis_1e18_per_ohm_m_s": {"best conducting": {"300 K": [0.0084, 0.084, 0.82, 6.8], "600 K": [0.0049, 0.049, 0.48, 4.2], "900 K": [0.0033, 0.033, 0.33, 3.0]}, "second": {"300 K": [0.0037, 0.037, 0.36, 2.9], "600 K": [0.002, 0.02, 0.19, 1.7], "900 K": [0.0013, 0.013, 0.13, 1.1]}, "third": {"300 K": [0.0013, 0.013, 0.13, 1.0], "600 K": [0.00088, 0.0088, 0.087, 0.8], "900 K": [0.0007, 0.007, 0.069, 0.65]}}, "fermi_level_below_the_valence_band_top_eV": {"300 K": [-0.16, -0.1, -0.04, 0.04], "600 K": [-0.37, -0.26, -0.14, -0.01], "900 K": [-0.61, -0.43, -0.25, -0.06]}, "conductivity_mass_in_electron_masses": {"300 K": [6.3, 6.3, 6.5, 7.9], "600 K": [11, 11, 11, 13], "900 K": [16, 16, 16, 18]}, "seebeck_mass_in_electron_masses": {"300 K": [5.5, 5.5, 5.5, 5.0], "600 K": [4.2, 4.2, 4.1, 3.7], "900 K": [3.3, 3.3, 3.3, 2.9]}, "highest_power_factor_over_relaxation_time_1e10_W_per_m_K2_s": {"300 K": 6.9, "600 K": 6.6, "900 K": 5.7}, "doping_at_that_power_factor_per_cm3": {"300 K": 5e+20, "600 K": 7e+20, "900 K": 9e+20}, "seebeck_coefficient_at_that_power_factor_microvolt_per_K": {"300 K": 186, "600 K": 197, "900 K": 201}, "gap_of_these_bands_eV": 4.1}, "ground_state": {"method": "r²SCAN", "program": "dft", "energy_above_hull_meV_per_atom": 0, "magnetic_order": "none"}, "notes_on_the_results": {"notes": ["The holes are so heavy that they may hop rather than move in bands, which the calculation assumes.", "The bands are r²SCAN's, corrected by a fit to HSE06's own levels at 36 k-points. Near the edges the fit misses a point that is left out of it by about 2 meV, on average.", "The bands have a gap of 4.10 eV, against a gap of 3.08 eV in r²SCAN with spin–orbit coupling.", "Within 0.3 eV of their top, the valence bands have maxima at the zone-boundary point k = (1, 0, 0) (one valley). Here k is in the reciprocal axes of the conventional cell. Valleys with a barrier of under 15 meV between them count as one. Where two bands cross, the interpolation can make the crossing look like a valley.", "The sums count the calculated bands' states within 1.2 eV of the band edges, with BoltzTraP2's limit on the Fermi function's argument (fd._FD_XMAX) set to 60. For the second set, our script finds the mean squared velocity at each energy in bins of 0.005 meV, on up to eight randomly shifted k-meshes.", "BoltzTraP2 interpolated the bands from 318 k-points that symmetry leaves distinct, and misses further points near the edges by about 1 meV. The crystal's lattice planes lie up to 10.5 Å apart, so each k-point near a band edge was put on a line of 12 across the zone, at right angles to those planes. As a check, the sums were repeated with lines of half as many, and with a Fourier series that is smoother from one line to the next, each time with other random shifts. That changes the given tables of Seebeck coefficients and conductivities by 4% or less, with a coefficient's size taken as at least 86 μV/K and at most 500."]}, "run_times": {"this_property": ["r²SCAN+SOC single point with band energies, 4 runs (34 atoms, 24 k-points): from 17 s (bands at 14 k-points) to 2.0 min (bands at 83 k-points) on 16 vCPUs, summing to 3.9 min.", "Gaussian-process model of a hybrid's correction to the bands, 3 runs: 1 to 2 s each on 4 vCPUs (AMD EPYC), summing to 5 s.", "HSE06+SOC single point with band energies, 4 runs (34 atoms, 15 k-points, light settings): from 59 s (bands at 6 k-points) to 3.7 min (bands at 9 k-points) on 32 vCPUs, summing to 10 min.", "r²SCAN+SOC single point with band energies, 3 runs (34 atoms, 24 k-points): from 1.9 min (bands at 77 k-points) to 2.9 min (bands at 76 k-points) on 16 vCPUs (Intel Xeon), summing to 7.7 min.", "BoltzTraP2, band interpolation and Boltzmann transport, 3 runs (34 atoms, 18 bands): from 28 s (201 irreducible k-points) to 30 s (318 irreducible k-points) on 4 vCPUs (AMD EPYC), summing to 88 s.", "BoltzTraP2, band interpolation and search for valleys (34 atoms, 18 bands, 95 irreducible k-points): 3 s on 4 vCPUs (AMD EPYC).", "Together these used 8.7 vCPU-hours."]}}